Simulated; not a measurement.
{"molecule": "HfF3(NH2)", "what": "How amidotrifluorohafnium ionises, takes up an electron and breaks into ions, in the gas", "formula": "H2F3HfN", "ligands": {"NH2": "amido"}, "about": "Each species is calculated as one molecule in vacuum, in its lowest form found. Molecules are chosen to fill series, and some have never been made.", "series": ["The ions of MF3(NH2), in the gas", "The ions of Hf(NH2)X3, in the gas", "The ions of HfF3X, in the gas", "The ions of HfFₙ(NH2), in the gas", "The ions of HfF₄₋ₙ(NH2)ₙ, in the gas", "Ions by the loss of F from MF3(NH2), in the gas", "Ions by the loss of X from Hf(NH2)X3, in the gas", "Ions by the loss of F from HfF3X, in the gas", "Ions by the loss of F from HfFₙ(NH2), in the gas", "Ions by the loss of NH2 from MF3(NH2), in the gas", "Ions by the loss of NH2 from Hf(NH2)X3, in the gas", "Ions by the loss of X from HfF3X, in the gas", "Ions by the loss of NH2 from HfFₙ(NH2), in the gas"], "method": {"program": "PySCF 2.15.1, with density fitting. Our own code converges most of its orbitals, by direct minimisation, moves the atoms, and does some of its sums in a faster order.", "structures": "Relaxed in ωB97X-D3(BJ) and def2-TZVP (def2-SVP on C and H past 12 atoms), with core potentials beyond Kr, and with diffuse s and p functions for an anion. Differences of its forces gave the harmonic vibrations. Hirshfeld's charges and spins rest on spherical, spin-restricted Hartree–Fock atoms in their ground configurations, with fractional fillings.", "search": "A neutral's shapes, conformers and spins were searched with the learned potential OrbMol-v2, and then with DFT. Each ion was relaxed in its likely spins, first in def2-SVP, from the neutral's structure, from forms that the potential proposed and, with up to 8 atoms, from stretched and bent ones. It's the lowest form that any start reached, even if its bonds changed. Other isomers weren't searched for, and may lie lower.", "energies": "Differences of single points on those structures, with all electrons and scalar relativity (X2C), in x2c-TZVPPall with diffuse s, p and d functions (on H, x2c-TZVPall with a diffuse s). Each electronic state is the lowest found in ωB97X-D3(BJ), and the other methods start from it. Open shells are unrestricted, and so is a singlet where that was found to lower it. The main method is ωB97M-V, whose VV10 term is added after convergence, and B2GP-PLYP is a double hybrid. Each species has the spin that is lowest in ωB97M-V, unless all three other functionals put another lower. PBE0, and r²SCAN more so, tend to spread a hole or an extra electron too widely, which makes such ions too stable. An anion counts only if it holds its electron, in ωB97M-V and at its own structure, since the energy of one that doesn't depends on the basis.", "CCSD(T)": "On BHandHLYP's determinant of the same state, in x2c-QZVPPall with diffuse s to f functions (on H, x2c-TZVPPall with diffuse s and p). The empty orbitals are cut to the natural ones with fillings over about 10⁻⁴, and MP2 adds the rest. The valence is correlated, with the outer core of groups 1 to 12 and the filled d shell of groups 13 and 14. It isn't extrapolated to a complete basis.", "shared_terms": "Every method's value includes the same spin–orbit shift, from two-component X2C with Boettger's screening, in a split-valence basis, with 30% exact and 70% non-collinear Slater exchange, whose spin part is scaled where a transition metal's spin would otherwise change. In tests that scaling itself lowered a state by up to 0.14 eV (2% of an ionisation energy), and which states had it isn't recorded. The shift can also miss much of a degenerate level's lowering, which matters most in small radicals of heavy metals. Adiabatic values and thresholds are for 0 K, with the same unscaled zero-point energies. Vertical ones have none. An affinity is positive where the anion lies below the neutral.", "neutrals_whose_search_was_refined_in_PBE0-D3(BJ)_in_dft": ["HfF3(NH2)", "HfF3", "NH2"]}, "checks_against_measurements": ["On 24 measured vertical ionisation energies of transition metals' compounds (d⁰ and d¹⁰ halides and oxides, metallocenes and two carbonyls), ωB97M-V is off by a mean of 0.22 eV (2.3%), which passes the limit of 5% that was set beforehand, as do its trends. It had no case like this one, so this counts as unchecked.", "On 23 measured adiabatic ionisation energies of transition metals' compounds (small oxides, carbonyls, Cp compounds and three monofluorides), ωB97M-V is off by a mean of 0.22 eV (2.9%), which passes the limit of 5% that was set beforehand, as do its trends. It had no case like this one, so this counts as unchecked.", "On 36 measured adiabatic electron affinities of transition metals' compounds (mostly oxides and carbonyls, with only two halides), ωB97M-V is off by a mean of 0.20 eV (9.8%), which passes the limit of 12% that was set beforehand, as do its trends. It had no case like this one, so this counts as unchecked.", "On 14 measured vertical detachment energies (two thirds of them of metal halides' closed-shell anions), ωB97M-V is off by a mean of 0.13 eV (2.7%), but that is too few to judge. It gave no value for 1 more. Its mean signed error is -2.0%, and its largest is 0.22 eV. Its differences between related molecules are 17% off, and 5 of the 5 that are clearly not zero have the right sign. The other methods' mean errors are PBE0-D3(BJ) 11.1% on 14, r²SCAN-D4 15.0% on 14, B2GP-PLYP-D3(BJ) 5.4% on 14, CCSD(T) 1.2% on 14.", "On 16 measured thresholds of dissociative ionisation (of halomethanes, three hydrides and three carbonyls), ωB97M-V is off by a mean of 0.25 eV (2.1%), which passes the limit of 3% that was set beforehand, as do its trends. It had no case like this one, so this counts as unchecked.", "Vertical affinities and the other thresholds have no check of their own."], "check_of_the_search": "120 of these molecules, of up to 25 atoms, were drawn at random and calculated again from other starts, with twice the search. Of 63 main-group ones, 59 kept their ionisation energies and adiabatic affinity within 0.05 eV (about 0.5% of an ionisation energy), and in 1 a value changed by over 0.2 eV or only one search found the ion. Of 57 with a transition metal, 54 kept their ionisation energies and adiabatic affinity within 0.05 eV (about 0.5% of an ionisation energy), and in none a value changed by over 0.2 eV or only one search found the ion.", "check_in_a_second_code": "Psi4 1.11 repeated ωB97M-V's single points for 56 small molecules drawn at random, from its own first guess and with no search for the electronic state. Of 99 adiabatic ionisation energies and affinities, 88 agree within 0.02 eV (about 0.2% of an ionisation energy, or 1% of an affinity), and 9 differ by over 0.1 eV. In 8 of those Psi4's total energies are the higher, as they would be if it stopped in a higher state. The median difference is 0.3 meV. ", "ionisation": {"vertical_ionisation_energy": {"eV": {"ωB97M-V": 10.62, "PBE0-D3(BJ)": 10.49, "r²SCAN-D4": 10.37, "B2GP-PLYP-D3(BJ)": 10.58, "CCSD(T)": 10.65}, "agreement": "They agree on its sign, and span 0.28 eV (3% of ωB97M-V's).", "of_which_eV": {"spin–orbit": 0.0}}, "adiabatic_ionisation_energy": {"eV": {"ωB97M-V": 9.97, "PBE0-D3(BJ)": 9.87, "r²SCAN-D4": 9.81, "B2GP-PLYP-D3(BJ)": 9.94, "CCSD(T)": 9.97}, "agreement": "They agree on its sign, and span 0.16 eV (2% of ωB97M-V's).", "of_which_eV": {"zero-point": -0.02, "spin–orbit": 0.01}}, "the_ion's_relaxation_from_the_neutral's_structure_in_ωB97M-V_eV": -0.64, "the_orbital_that_is_emptied_in_ωB97M-V": {"percent_on": {"N 2p": 87, "Hf 5d": 8}, "rms_radius_Å": 1.2, "without_that_electron_it_is_a": "doublet"}}, "attachment": {"adiabatic_electron_affinity": {"eV": {"ωB97M-V": 0.04, "PBE0-D3(BJ)": 0.06, "r²SCAN-D4": 0.09, "B2GP-PLYP-D3(BJ)": 0.08, "CCSD(T)": 0.14}, "agreement": "They leave its sign open, as one is within 0.05 eV of zero, and span 0.10 eV.", "of_which_eV": {"zero-point": 0.02, "spin–orbit": -0.05}}, "anion's_vertical_detachment_energy": {"eV": {"ωB97M-V": 1.63, "PBE0-D3(BJ)": 1.71, "r²SCAN-D4": 1.71, "B2GP-PLYP-D3(BJ)": 1.65, "CCSD(T)": 1.67}, "agreement": "They agree on its sign, and span 0.08 eV (5% of ωB97M-V's).", "of_which_eV": {"spin–orbit": 0.0}}, "the_extra_electron's_orbital_in_the_relaxed_anion_in_ωB97M-V": {"percent_on": {"Hf 5d": 40, "Hf 6s": 40, "beyond the free atoms' filled and partly filled shells": 13}, "rms_radius_Å": 1.9, "without_that_electron_it_is_a": "singlet"}, "notes": ["At the neutral's structure, HfF3(NH2)⁻ isn't bound in these calculations, so no vertical affinity is given."]}, "breaking": {"a_threshold_is": "The least energy that an electron has to bring, for two parts at rest in their lowest forms. An ion can appear later than that, since no barrier or rate of breaking is calculated, and attachment happens only at the molecule's resonances, which aren't calculated either. A negative threshold means that the step gives out energy. To break a bond into neutrals or an ion pair, an electron usually has to excite the molecule first, which can take several eV more than the energy given. Only the breaks that are listed were calculated, and another, such as one within a ligand or the loss of H2 or HX, may need less.", "breaks": [{"parts": [{"species": "HfF2(NH2)", "name": "amidodifluorohafnium", "spins": {"HfF2(NH2)": "doublet", "HfF2(NH2)⁺": "singlet", "HfF2(NH2)⁻": "singlet"}, "in_ωB97M-V_eV": {"adiabatic ionisation energy": 7.14, "adiabatic electron affinity": 0.79}}, {"species": "F", "name": "fluorine atom", "spins": {"F": "doublet", "F⁺": "triplet", "F⁻": "singlet"}, "in_ωB97M-V_eV": {"adiabatic ionisation energy": 17.43, "adiabatic electron affinity": 3.34}}], "thresholds": [{"bond dissociation energy at 0 K": "HfF3(NH2) → HfF2(NH2) + F", "eV": {"ωB97M-V": 6.93, "PBE0-D3(BJ)": 6.74, "r²SCAN-D4": 6.86, "B2GP-PLYP-D3(BJ)": 6.91, "CCSD(T)": 6.93}, "agreement": "They agree on its sign, and span 0.19 eV (3% of ωB97M-V's).", "of_which_eV": {"zero-point": -0.06, "spin–orbit": 0.04}}, {"dissociative ionisation": "e⁻ + HfF3(NH2) → HfF2(NH2)⁺ + F + 2 e⁻", "eV": {"ωB97M-V": 14.07, "PBE0-D3(BJ)": 13.93, "r²SCAN-D4": 14.07, "B2GP-PLYP-D3(BJ)": 14.09, "CCSD(T)": 14.12}, "agreement": "They agree on its sign, and span 0.19 eV (1% of ωB97M-V's).", "of_which_eV": {"zero-point": -0.02, "spin–orbit": 0.01}, "dissociation_energy_of_HfF3(NH2)⁺_into_these_in_ωB97M-V_eV": 4.1}, {"dissociative ionisation": "e⁻ + HfF3(NH2) → HfF2(NH2) + F⁺ + 2 e⁻", "eV": {"ωB97M-V": 24.36, "PBE0-D3(BJ)": 24.17, "r²SCAN-D4": 24.39, "B2GP-PLYP-D3(BJ)": 24.28, "CCSD(T)": 24.25}, "agreement": "They agree on its sign, and span 0.22 eV (1% of ωB97M-V's).", "of_which_eV": {"zero-point": -0.06, "spin–orbit": 0.05}, "dissociation_energy_of_HfF3(NH2)⁺_into_these_in_ωB97M-V_eV": 14.39}, {"dissociative attachment": "e⁻ + HfF3(NH2) → HfF2(NH2)⁻ + F", "eV": {"ωB97M-V": 6.14, "PBE0-D3(BJ)": 6.06, "r²SCAN-D4": 6.28, "B2GP-PLYP-D3(BJ)": 6.09, "CCSD(T)": 6.0}, "agreement": "They agree on its sign, and span 0.28 eV (5% of ωB97M-V's).", "of_which_eV": {"zero-point": -0.12, "spin–orbit": 0.05}, "dissociation_energy_of_HfF3(NH2)⁻_into_these_in_ωB97M-V_eV": 6.17}, {"dissociative attachment": "e⁻ + HfF3(NH2) → HfF2(NH2) + F⁻", "eV": {"ωB97M-V": 3.6, "PBE0-D3(BJ)": 3.52, "r²SCAN-D4": 3.58, "B2GP-PLYP-D3(BJ)": 3.55, "CCSD(T)": 3.58}, "agreement": "They agree on its sign, and span 0.08 eV (2% of ωB97M-V's).", "of_which_eV": {"zero-point": -0.06, "spin–orbit": 0.05}, "dissociation_energy_of_HfF3(NH2)⁻_into_these_in_ωB97M-V_eV": 3.63}, {"ion pair": "e⁻ + HfF3(NH2) → HfF2(NH2)⁺ + F⁻ + e⁻", "eV": {"ωB97M-V": 10.74, "PBE0-D3(BJ)": 10.71, "r²SCAN-D4": 10.79, "B2GP-PLYP-D3(BJ)": 10.74, "CCSD(T)": 10.77}, "agreement": "They agree on its sign, and span 0.08 eV (1% of ωB97M-V's).", "of_which_eV": {"zero-point": -0.02, "spin–orbit": 0.01}}]}, {"parts": [{"species": "HfF3", "name": "hafnium trifluoride", "spins": {"HfF3": "doublet", "HfF3⁺": "singlet", "HfF3⁻": "singlet"}, "in_ωB97M-V_eV": {"adiabatic ionisation energy": 7.99, "adiabatic electron affinity": 1.24}}, {"species": "NH2", "name": "amino radical", "spins": {"NH2": "doublet", "NH2⁺": "triplet", "NH2⁻": "singlet"}, "in_ωB97M-V_eV": {"adiabatic ionisation energy": 11.11, "adiabatic electron affinity": 0.67}}], "thresholds": [{"bond dissociation energy at 0 K": "HfF3(NH2) → HfF3 + NH2", "eV": {"ωB97M-V": 4.67, "PBE0-D3(BJ)": 4.51, "r²SCAN-D4": 4.46, "B2GP-PLYP-D3(BJ)": 4.63, "CCSD(T)": 4.62}, "agreement": "They agree on its sign, and span 0.21 eV (4% of ωB97M-V's).", "of_which_eV": {"zero-point": -0.16, "spin–orbit": 0.06}}, {"dissociative ionisation": "e⁻ + HfF3(NH2) → HfF3⁺ + NH2 + 2 e⁻", "eV": {"ωB97M-V": 12.67, "PBE0-D3(BJ)": 12.56, "r²SCAN-D4": 12.51, "B2GP-PLYP-D3(BJ)": 12.68, "CCSD(T)": 12.65}, "agreement": "They agree on its sign, and span 0.17 eV (1% of ωB97M-V's).", "of_which_eV": {"zero-point": -0.13, "spin–orbit": 0.02}, "dissociation_energy_of_HfF3(NH2)⁺_into_these_in_ωB97M-V_eV": 2.69}, {"dissociative ionisation": "e⁻ + HfF3(NH2) → HfF3 + NH2⁺ + 2 e⁻", "eV": {"ωB97M-V": 15.78, "PBE0-D3(BJ)": 15.6, "r²SCAN-D4": 15.54, "B2GP-PLYP-D3(BJ)": 15.71, "CCSD(T)": 15.74}, "agreement": "They agree on its sign, and span 0.24 eV (2% of ωB97M-V's).", "of_which_eV": {"zero-point": -0.22, "spin–orbit": 0.06}, "dissociation_energy_of_HfF3(NH2)⁺_into_these_in_ωB97M-V_eV": 5.81}, {"dissociative attachment": "e⁻ + HfF3(NH2) → HfF3⁻ + NH2", "eV": {"ωB97M-V": 3.43, "PBE0-D3(BJ)": 3.39, "r²SCAN-D4": 3.44, "B2GP-PLYP-D3(BJ)": 3.4, "CCSD(T)": 3.29}, "agreement": "They agree on its sign, and span 0.15 eV (4% of ωB97M-V's).", "of_which_eV": {"zero-point": -0.18, "spin–orbit": 0.06}, "dissociation_energy_of_HfF3(NH2)⁻_into_these_in_ωB97M-V_eV": 3.47}, {"dissociative attachment": "e⁻ + HfF3(NH2) → HfF3 + NH2⁻", "eV": {"ωB97M-V": 4.0, "PBE0-D3(BJ)": 3.97, "r²SCAN-D4": 3.93, "B2GP-PLYP-D3(BJ)": 3.99, "CCSD(T)": 3.9}, "agreement": "They agree on its sign, and span 0.10 eV (3% of ωB97M-V's).", "of_which_eV": {"zero-point": -0.17, "spin–orbit": 0.06}, "dissociation_energy_of_HfF3(NH2)⁻_into_these_in_ωB97M-V_eV": 4.04}, {"ion pair": "e⁻ + HfF3(NH2) → HfF3⁺ + NH2⁻ + e⁻", "eV": {"ωB97M-V": 12.0, "PBE0-D3(BJ)": 12.02, "r²SCAN-D4": 11.97, "B2GP-PLYP-D3(BJ)": 12.04, "CCSD(T)": 11.93}, "agreement": "They agree on its sign, and span 0.11 eV (1% of ωB97M-V's).", "of_which_eV": {"zero-point": -0.14, "spin–orbit": 0.02}}]}], "notes": ["In ωB97M-V the lowest dissociative ionisation here is e⁻ + HfF3(NH2) → HfF3⁺ + NH2 + 2 e⁻, at 12.67 eV. It's the lowest in the other methods too.", "In ωB97M-V the lowest dissociative attachment here is e⁻ + HfF3(NH2) → HfF3⁻ + NH2, at 3.43 eV. It's the lowest in the other methods too."]}, "structures": [{"species": "HfF3(NH2)", "spin": "singlet", "in_ωB97X-D3(BJ)": {"parts": [{"part": "Hf", "count": 1, "Hirshfeld_charge_e": 0.98}, {"part": "F", "count": 3, "distances_Å": {"Hf–F": 1.918}, "Hirshfeld_charge_e": -0.28}, {"part": "NH2", "count": 1, "distances_Å": {"Hf–N": 2.022}, "Hirshfeld_charge_e": -0.14}], "angles_degrees": {"F–Hf–F": [108, 109, 114], "F–Hf–N": [108, 110]}, "zero_point_energy_eV": 0.821, "harmonic_wavenumbers_cm⁻¹": "47 151 158 164 172 200 467 513 628 638 642 666 1561 3579 3662", "atoms_Å": "Hf 0.000 0.000 0.000; F -0.419 -1.712 -0.756; F -1.609 1.033 0.067; F 0.813 -0.268 1.710; N 1.327 0.980 -1.169; H 1.097 1.563 -1.963; H 2.333 0.951 -1.068"}}, {"species": "HfF3(NH2)⁺", "spin": "doublet", "⟨S²⟩_in_ωB97M-V": 0.75, "starts_relaxed": {"by the learned potential": 24, "by DFT": 8}, "in_ωB97X-D3(BJ)": {"parts": [{"part": "Hf", "count": 1, "Hirshfeld_charge_e": 1.21, "Hirshfeld_spin": 0.04}, {"part": "F", "count": 3, "distances_Å": {"Hf–F": 1.87}, "Hirshfeld_charge_e": -0.21, "Hirshfeld_spin": 0.01}, {"part": "NH2", "count": 1, "distances_Å": {"Hf–N": 2.286}, "Hirshfeld_charge_e": 0.43, "Hirshfeld_spin": 0.95}], "angles_degrees": {"F–Hf–F": [114, 115], "F–Hf–N": [103, 104]}, "zero_point_energy_eV": 0.805, "harmonic_wavenumbers_cm⁻¹": "52 83 91 104 164 168 422 588 688 703 716 717 1556 3425 3506", "atoms_Å": "Hf 0.000 0.000 0.000; F -0.360 -1.573 -0.946; F -1.437 1.195 0.080; F 0.904 -0.253 1.619; N 1.540 1.087 -1.295; H 1.404 1.385 -2.267; H 2.482 1.361 -0.994"}}, {"species": "HfF3(NH2)⁻", "spin": "doublet", "⟨S²⟩_in_ωB97M-V": 0.75, "starts_relaxed": {"by the learned potential": 24, "by DFT": 9}, "in_ωB97X-D3(BJ)": {"parts": [{"part": "Hf", "count": 1, "Hirshfeld_charge_e": 0.37, "Hirshfeld_spin": 0.92}, {"part": "F", "count": 2, "distances_Å": {"Hf–F": 1.989}, "Hirshfeld_charge_e": -0.36, "Hirshfeld_spin": 0.02}, {"part": "F", "count": 1, "distances_Å": {"Hf–F": 1.979}, "Hirshfeld_charge_e": -0.36, "Hirshfeld_spin": 0.01}, {"part": "NH2", "count": 1, "distances_Å": {"Hf–N": 2.088}, "Hirshfeld_charge_e": -0.29, "Hirshfeld_spin": 0.03}], "angles_degrees": {"F–Hf–F": [93, 173], "F–Hf–N": [89, 135]}, "zero_point_energy_eV": 0.803, "harmonic_wavenumbers_cm⁻¹": "76 109 148 166 206 363 409 507 518 529 559 578 1536 3578 3676", "atoms_Å": "Hf 0.000 0.000 0.000; F 0.473 1.826 -0.633; F 1.548 -0.095 1.229; F -0.708 -1.767 0.578; N -0.340 -0.556 -1.984; H -0.600 -1.487 -2.279; H -0.097 0.008 -2.785"}}], "run_times": ["ωB97X-D3(BJ) relaxations of a neutral species, with its vibrations, and its single points in four functionals and with spin–orbit coupling, and its ions at that structure, its Hartree–Fock orbitals and its dipole in small fields, in PySCF (7 atoms): 412 s on 8 vCPUs (AMD EPYC).", "CCSD(T) in a quadruple-zeta basis, in PySCF, 17 runs (4 to 7 atoms): 70 to 1,508 s each on 16 vCPUs (AMD EPYC, Intel Xeon).", "search over the ions' shapes, conformers and spins, with the learned potential OrbMol-v2, 4 runs (3 to 7 atoms): 16 to 35 s each on 4 vCPUs (AMD EPYC).", "ωB97X-D3(BJ) relaxations of a cation, with its vibrations, and its single points in four functionals and with spin–orbit coupling, in PySCF (7 atoms): 500 s on 8 vCPUs (AMD EPYC).", "ωB97X-D3(BJ) relaxations of an anion, with its vibrations, and its single points in four functionals and with spin–orbit coupling, in PySCF (7 atoms): 611 s on 8 vCPUs (AMD EPYC).", "search over shapes, conformers and spins, with the learned potential OrbMol-v2 (6 atoms): 18 s on 4 vCPUs (AMD EPYC).", "ωB97X-D3(BJ) relaxations of a neutral species, with its vibrations, and its single points in four functionals and with spin–orbit coupling, and its ions at that structure, its Hartree–Fock orbitals and its dipole in small fields, in PySCF, 4 runs (1 to 6 atoms): 14 to 681 s each on 4 vCPUs (AMD EPYC).", "ωB97X-D3(BJ) relaxations of a cation, with its vibrations, and its single points in four functionals and with spin–orbit coupling, in PySCF, 4 runs (1 to 6 atoms): 10 to 337 s each on 4 vCPUs (AMD EPYC).", "ωB97X-D3(BJ) relaxations of an anion, with its vibrations, and its single points in four functionals and with spin–orbit coupling, in PySCF, 4 runs (1 to 6 atoms): 13 to 557 s each on 4 vCPUs (AMD EPYC).", "CCSD(T) in a quadruple-zeta basis, in PySCF, 6 runs (1 to 3 atoms): 7 to 10 s each on 4 vCPUs (AMD EPYC)."]}